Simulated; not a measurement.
{"formula": "LaZrSbO6", "space_group": "P-31c", "property": "refractive index and optical absorption", "method": {"name": "r²SCAN by independent particles, moved to HSE06's gap, without excitons, local fields, phonons or spin–orbit coupling", "program": "dft", "known_error": "In our tests on 54 crystals with direct gaps over 1.2 eV, it missed the refractive index measured below the gap by 3% on average, while Abbe numbers were about a quarter too high, and absorption near the edge was often only half the measured."}, "notes": ["If p, d or f levels of Sb form a band edge, spin–orbit coupling mixes them, which can brighten a weak or forbidden transition, though not one that parity forbids. r²SCAN misplaces the f levels of La, so the transitions from or to them are unreliable.", "The remaining notes are on the crystal's structure and ground state.", "The gap in r²SCAN is typically 20 to 30% too narrow, by our tests."], "values": {"refractive_index_at_long_wavelengths": 1.92, "electronic_permittivity": 3.67, "refractive_index_at_589_nm": 1.95, "refractive_index_at_589_nm_by_polarisation": {"across c": 1.97, "along c": 1.9}, "birefringence_at_long_wavelengths": 0.069, "birefringence_at_589_nm": 0.074, "abbe_number": 42, "onset_of_direct_absorption_at_1_per_μm_eV": 5.73, "onset_above_band_gap_eV": 0.34, "onset_of_direct_absorption_at_10_per_μm_eV": 6.02, "direct_absorption_at_589_nm_per_μm": 0, "efficiency_of_an_ideal_solar_cell_0.5_μm_thick_by_direct_absorption_percent": 0.0}, "structure": {"cell": {"a": 5.422, "c": 10.268}, "sites": [["La", "2b", 0, 0, 0], ["Zr", "2c", "1/3", "2/3", 0.25], ["Sb", "2d", "2/3", "1/3", 0.25], ["O", "12i", 0.0158, 0.3753, 0.6422]], "relaxed_in": "r²SCAN", "starting_structure": "a calculated one from the Alexandria database"}, "ground_state": {"method": "r²SCAN", "program": "dft", "energy_above_hull_meV_per_atom": 48, "magnetic_order": "none"}, "notes_on_the_results": {"notes": ["Every transition is moved up by 1.09 eV, which makes the least direct gap 5.48 eV, as in HSE06. The band gap in HSE06 is 5.39 eV, and without phonons nothing is absorbed between the two.", "The transition across r²SCAN's least direct gap, at Γ, is weak: its Kane energy 2|p|²/m is 0.03 eV, as a mean over polarisations (0.00 across c and 0.08 along c). That is summed over the 3 transitions within about 0.03 eV of the lowest. The first transition at that point whose mean Kane energy is 1 eV or more lies 0.63 eV higher.", "The polarisations' onsets lie close together: their spread, from where one reaches 1 per μm to where all do, is 0.05 eV.", "Up to 12 eV, the mean ε₂, smoothed, has peaks of 5.1 at 8.4 eV and 5.7 at 9.8 eV.", "The onsets share the error of HSE06's gap. In our tests on crystals other than halides to which it gave 4 to 6 eV, HSE06 missed 14 measured band gaps by 0.4 eV on average, nearly always too narrow, and 28 edges of absorption by as much, either way."]}, "run_times": {"this_property": ["HSE06 single point with band energies (18 atoms, 32 k-points, bands at 2 k-points): 26 s on 16 vCPUs (AMD EPYC).", "r²SCAN single point with independent-particle optics, 2 runs (18 atoms, 75 k-points): 14 s (1 k-point for the optics, 66 empty bands) and 5.7 min (90 empty bands) on 4 vCPUs (AMD EPYC).", "Together these used 31 vCPU-minutes."]}}